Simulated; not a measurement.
{"formula": "ZrRu5Al4", "space_group": "P4/mmm", "property": "orbital make-up of the electronic states", "method": {"name": "r²SCAN, with Löwdin's projections of the states", "program": "our DFT code", "known_error": "In our tests on 61 crystals, our DFT code and VASP agreed within 0.05 eV on a centre and 1 point on a share nine times in ten, but another choice of orbitals often changes a share by 10 to 60% of itself, and typically moves a centre by 0.1 eV, or by 0.3 for an early metal's d and 0.7 for a metal's p."}, "notes": ["Our DFT code projects the states on free atoms' orbitals, made orthogonal by Löwdin's method, and our own script averages over energy, so counts and shares are approximate.", "A shell's centre is the mean energy of the middle 80% of its filled states, over all its element's atoms, and its marks are the means around their 10% and 90% points. Its count includes its share of the bonds, so a formally empty shell has one too.", "Energies are from the Fermi level, and states are counted down to −12 eV, or −17 for Zr 4d and Al 3p. A shell may have gaps between its marks, so its centre is a mean and needn't be a level. Weight in a distant band can pull a mark far out, and the centre too.", "Densities of states are of both spins, and are converged to about 5%, except beside narrow peaks and in dips. Those at the Fermi level are averaged over about 0.1 eV, so beside a steep edge they take in its tail.", "The rest of the states lies in shells that aren't named, such as most elements' outer s, or in no orbital, as between the atoms. Most metals' empty p shells aren't projected on, so their neighbours' counts and shares take in part of that weight."], "structure": {"cell": {"a": 3.065, "c": 15.021}, "sites": [["Zr", "1a", 0, 0, 0], ["Ru", "1d", 0.5, 0.5, 0.5], ["Ru", "2h", 0.5, 0.5, 0.1106], ["Ru", "2h", 0.5, 0.5, 0.3054], ["Al", "2g", 0, 0, 0.2096], ["Al", "2g", 0, 0, 0.4029]], "relaxed_in": "r²SCAN", "starting_structure": "a calculated one from the Alexandria database"}, "values": {"filled_shells": {"Zr 4d": {"electrons_per_atom": 2.9, "centre_eV": -2.68, "lower_mark_eV": -4.4, "upper_mark_eV": -0.9}, "Ru 4d": {"electrons_per_atom": 7.5, "centre_eV": -2.11, "lower_mark_eV": -4.5, "upper_mark_eV": -0.5}, "Al 3p": {"electrons_per_atom": 2.0, "centre_eV": -3.57, "lower_mark_eV": -6.8, "upper_mark_eV": -0.9}}, "states_at_the_fermi_level_per_eV_per_atom": 0.75, "mean_states_per_eV_per_atom_in_ranges_from_the_fermi_level": {"−1.5 to 0 eV": 1.18, "−0.3 to 0 eV": 0.83, "0 to 0.3 eV": 0.55, "0 to 1.5 eV": 0.29}, "shares_at_the_fermi_level_percent": {"Ru 4d": 76, "Al 3p": 12, "Zr 4d": 4, "the rest": 8}, "states_at_the_fermi_level_per_eV_per_atom_of_its_element": {"Zr 4d": 0.28, "Ru 4d": 1.13, "Al 3p": 0.23}}, "ground_state": {"method": "r²SCAN", "program": "our DFT code", "energy_above_hull_meV_per_atom": 45, "magnetic_order": "none"}, "notes_on_the_results": {"notes": ["Within 1.5 eV of the Fermi level the density of states, per eV and atom and averaged over about 0.1 eV, is highest (1.61) at −1.10 eV. It stays above half of that from −2.23 to −0.18 eV, which reaches beyond those 1.5 eV. Within 1.5 eV of the Fermi level it is lowest (0.18) at +1.00 eV."]}, "run_times": {"this_property": ["Our DFT code, r²SCAN single point with density of states (10 atoms, 432 k-points, 2,205-point k-mesh for the density of states): 8 s on 16 vCPUs (AMD EPYC)."]}}